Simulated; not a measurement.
{"formula": "Ag2CuAlTe4", "space_group": "I-4", "property": "optical response and colour of a metal", "method": {"name": "r²SCAN+rVV10", "program": "dft", "known_error": "In our tests on 21 metals, its reflectance near 633 nm missed the measured one by 4 percentage points in the median, but by 19 to 28 in copper, TiN and AuAl₂, and in an earlier test by 38 in VN."}, "notes": ["The spectrum is that of independent particles, without local fields or spin–orbit coupling. The free electrons' damping isn't calculated, but taken as 0.1 eV. The transitions between bands are smeared by 0.1 eV, and their lifetimes, which would smooth peaks and dips, are left out.", "A reflectance is a flat surface's at normal incidence, and the colour is that of its mirror reflection in daylight. They and ε are means over polarisations. The film is free-standing and has that mean ε, and the sunlight is AM1.5G. The sphere is far smaller than the wavelength, and a value for a range is a mean over photon energy. The dip is the lowest clear local minimum from 390 to 750 nm, and its place is only rough.", "r²SCAN+rVV10 puts the filled d bands of Ag too high, so any transitions from them begin too low, in a true metal by some tenths of an eV.", "The lowest plasmon is taken as the first energy at which ε₁ rises through zero with an ε₂ under 2, or under 5 if that zero is sharp. The strongest peak of energy loss can lie far higher."], "caution": "The crystal's structure or ground state is in some doubt; see the notes after the results.", "values": {"unscreened_plasma_energy_of_free_electrons_eV": 3.16, "polarisation_of_plasmon_and_onset": "none, as they are those of the mean ε", "lowest_plasmon_eV": 1.88, "interband_onset_eV": null, "width_of_clear_window_above_plasmon_eV": 0.0, "reflectance_percent": {"450 nm": 17, "550 nm": 6, "633 nm": 7, "650 nm": 13}, "permittivity_at_633_nm": {"ε1": 0.67, "ε2": 1.0}, "dip_in_reflectance": {"wavelength_nm": 600, "reflectance_percent": 4}, "interband_ε2": {"0.5 eV": 35, "0.75 eV": 22, "1 eV": 9.1, "1.25 eV": 4.4, "1.5 eV": 2.5, "2 eV": 0.86, "3 eV": 1.1, "5 eV": 10}, "colour_CIELAB": {"L*": 32, "a*": 8, "b*": -26, "C*": 27}, "sunlight_absorbed_by_an_opaque_piece_percent": 57, "daylight_through_a_10_nm_film_percent": 92, "width_of_hyperbolic_range_eV": 0.0, "absorption_of_a_small_sphere_in_water_um2_per_um3": {"400 to 700 nm": 6.2, "700 to 1350 nm": 30}, "mean_interband_ε2_from_800_to_2500_nm": 13}, "structure": {"cell": {"a": 6.19, "c": 12.008}, "sites": [["Ag", "2a", 0, 0, 0], ["Ag", "2c", 0, 0.5, 0.25], ["Cu", "2b", 0, 0, 0.5], ["Al", "2d", 0, 0.5, 0.75], ["Te", "8g", 0.2284, 0.2438, 0.622]], "relaxed_in": "r²SCAN+rVV10", "starting_structure": "a calculated one from the Alexandria database"}, "ground_state": {"method": "r²SCAN+rVV10", "program": "dft", "energy_above_hull_meV_per_atom": 63, "magnetic_order": "none"}, "notes_on_the_results": {"notes": ["With the transitions between bands, the lowest plasmon lies at 1.88 eV, where the mean ε₁ rises through zero and ε₂, with the free electrons' part, is 1.2.", "Up to 8 eV, the mean ε₂ of the transitions between bands has a local peak of 13 at 4.7 eV. It is already over 1 at 0.3 eV, the lowest energy that is looked at, so no onset is given. But it falls under 1 higher up. Counting only energies below 5 eV, it stays there longest from 1.90 eV, and that stretch ends at 2.97 eV. It is over 1 at the plasmon, so no clear window, in which it would stay under 1, opens there.", "Between 0.5 and 5 eV, a small sphere of it in water absorbs with its most prominent peak at 1.60 eV, where its cross-section for each volume is 74 μm² per μm³ and ε is −2.9 + 2.1i. The sphere's plasmon needs ε₁ near −3.5 and a small ε₂.", "From 5.35 eV to 6.31 eV, ε₁ is negative for one polarisation and positive for another. But to count as hyperbolic it has to be larger in size than ε₂ in both, and no such range is 0.05 eV wide. Within that stretch it comes nearest at 5.84 eV, where ε is −1.1 + 6.8i across c and 0.99 + 6.3i along c.", "The remaining notes are on the crystal's structure and ground state.", "Spin–orbit coupling takes the ground state's density of states at the Fermi level from 0.77 to 0.61 per eV per atom. So large a change may come from a sharp peak, and is then unreliable."]}, "run_times": {"this_property": ["r²SCAN+rVV10 single point with independent-particle optics (8 atoms, 245 k-points, 126 bands, k·p interpolation between the k-points): 91 s on 4 vCPUs (AMD EPYC)."]}}